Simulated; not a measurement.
{"formula": "Al4SiO8", "space_group": "C2/m", "property": "point defect", "of": {"defect": "interstitial Si"}, "method": {"name": "DD-RSH-CAM supercell at one k-point, with the atoms held where r²SCAN left them after a search in PBEsol, and corrected for its size", "program": "VASP 6.6.1, with our DFT code for the band gap and the permittivities, and pydefect 0.10.1 for the correction"}, "notes": ["Charges from +4 to −2 were calculated, in a supercell of 104 atoms whose images lie 10.7 Å apart. There, at one mean-value k-point, away from Γ, VASP relaxed 26 defect structures with PBEsol, and then, with r²SCAN, the best at each charge that the defect held. A relaxation stops, often at its first step in the second functional, once it is predicted to gain under 4 meV more in the first or 8 meV in the second, and that gain is counted. One that runs out of steps may have up to 50 meV left. The size correction (after Kumagai and Oba) uses a static permittivity of 7.1 to 10.0 by axis.", "Each charge's spin was chosen at a k-point that splits degenerate levels, and in PBEsol unless another came close there, so a higher one may be the true one. Only its likeliest places were calculated, so a lower one may have been missed. Only the nearest neighbours are listed, so longer bonds may be left out.", "In our tests on nine oxides of Zn, Cd or main-group metals, DD-RSH-CAM's gap was always wider than the measured one, by 0.7 eV on average. So this gap may be too wide, and levels may lie nearer one edge or both than is given.", "The remaining notes are on the crystal's structure and ground state.", "The gap in r²SCAN is typically 20 to 30% too narrow, by our tests."], "caution": "Some of these results are doubtful; see the notes after them.", "values": {"host_band_gap_eV": 8.89, "stable_charges": [4, 2, 0, -1, -2], "transition_levels": [{"charges": "+4/+2", "above_valence_band_eV": 4.28, "below_conduction_band_eV": 4.62}, {"charges": "+2/0", "above_valence_band_eV": 5.71, "below_conduction_band_eV": 3.18}, {"charges": "0/-1", "above_valence_band_eV": 7.56, "below_conduction_band_eV": 1.33}, {"charges": "-1/-2", "above_valence_band_eV": 8.55, "below_conduction_band_eV": 0.34}]}, "structure": {"cell": {"a": 11.779, "b": 2.854, "c": 9.036, "beta": 125.56}, "sites": [["Al", "4i", 0.2415, 0, 0.6399], ["Al", "4i", 0.4611, 0, 0.2804], ["Si", "2a", 0, 0, 0], ["O", "4i", 0.1116, 0, 0.6974], ["O", "4i", 0.1577, 0, 0.2116], ["O", "4i", 0.3558, 0, 0.5391], ["O", "4i", 0.4427, 0, 0.0728]], "relaxed_in": "r²SCAN", "starting_structure": "a calculated one from the Open Quantum Materials Database"}, "ground_state": {"method": "r²SCAN", "program": "our DFT code", "energy_above_hull_meV_per_atom": 61, "magnetic_order": "none"}, "notes_on_the_results": {"notes": ["VASP then ran DD-RSH-CAM on eight of the defect's structures and on the perfect cell, with the atoms held. Those are the states that were stable in r²SCAN or might become so, and the hybrid hasn't tested any other charge. The valence-band top is the perfect cell's highest level, moved by r²SCAN's step from its k-point to the true top, and the gap of 8.9 eV is DD-RSH-CAM's by our DFT code. DD-RSH-CAM's share of exact exchange falls from 100% at short range to 34% at long range, which is the inverse of the crystal's electronic permittivity, and is half way between at 0.3 Å.", "As the Fermi level rises through the gap, the defect's charge goes from +4 to +2, then 0, then −1, then −2. (+4/+2) lies 4.28 eV above the valence-band top and 4.62 eV below the conduction-band bottom. It takes more than one electron at once (negative U), and there the charge +3 lies 1.21 eV higher. (+2/0) lies 5.71 eV above the valence-band top and 3.18 eV below the conduction-band bottom. It takes more than one electron at once (negative U), and there the charge +1 lies 0.70 eV higher. (0/−1) lies 7.56 eV above the valence-band top and 1.33 eV below the conduction-band bottom. (−1/−2) lies 8.55 eV above the valence-band top and 0.34 eV below the conduction-band bottom.", "Counting from the valence-band top, the study from r²SCAN's energies, in HSE06's gap of 6.6 eV, has (+4/+2) at 2.95 eV; (+2/0) at 4.24 eV; (0/−1) at 5.85 eV; (−1/−2) at 6.48 eV. That puts (+4/+2) 3.68 eV, (+2/0) 2.39 eV, (0/−1) 0.78 eV and (−1/−2) 0.15 eV below HSE06's conduction-band bottom.", "At a charge of +2, it has 3 O at 1.79 to 1.83 Å. At a charge of 0, it has 2 O at 1.75 to 1.93 Å. At a charge of +4, it has 5 O at 1.71 to 1.89 Å, and 2 Al atoms have moved 1.6 to 1.7 Å away from it. At a charge of −1, with one unpaired electron and 66% of the atoms' spin on two O, one Si and two Al, it has 3 O at 1.88 to 2.18 Å and 1 Si at 2.19 Å. At a charge of −2, it has 2 O at 2.24 to 2.28 Å and 3 Al at 2.30 to 2.71 Å.", "At a charge of +2, DD-RSH-CAM leaves a force of 1.0 eV/Å, net of any in the perfect cell, on an atom, so that state might gain up to some tenths of an eV by relaxing."], "on_the_method": {"known_error": "This sort of defect wasn't checked systematically, but donors' levels deeper than 0.1 eV were 0.4 eV from measured ones on average, and anion vacancies' 0.2 eV."}}, "run_times": {"this_property": ["Our DFT code, r²SCAN DFPT permittivity and Born charges with their ground state (13 atoms, 80 k-points, further k-points of its own for the field's response): 5 s on 16 vCPUs (AMD EPYC).", "Our DFT code, RPA@r²SCAN dielectric matrix at one q-point with its ground state (13 atoms, 5 k-points, 1,109 empty bands, 150 eV screening cutoff): 6 s on 16 vCPUs (AMD EPYC).", "Our DFT code, DD-RSH-CAM single point (13 atoms, 48 k-points): 2.6 min on 16 vCPUs (AMD EPYC).", "Our DFT code, DD-RSH-CAM's screened stand-in single point with band energies (13 atoms, 48 k-points, bands at 1 k-point): 2.4 min on 16 vCPUs (AMD EPYC).", "Our DFT code, r²SCAN single point (13 atoms, 80 k-points): 5 s on 4 vCPUs (Intel Xeon 6975P-C).", "Our DFT code, HSE06 single point with band energies (13 atoms, 48 k-points, bands at 1 k-point): 3.9 min on 16 vCPUs (AMD EPYC).", "Our DFT code, r²SCAN single point with band energies (13 atoms, 144 k-points, bands at 4 k-points): 7 s on 4 vCPUs (AMD EPYC).", "Our DFT code, r²SCAN DFPT Γ-point phonons, permittivity and Born charges with their ground state (13 atoms, 80 k-points, further k-points of its own for the field's response): 16 s on 16 vCPUs (AMD EPYC).", "pydefect, finite-size charge corrections, 40 runs: 2 to 4 s each on 4 vCPUs, summing to 94 s.", "Its runs, timed or not, include those on the perfect crystal, and the semilocal search for the defect's structures."]}}